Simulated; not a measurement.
{"formula": "IrV3O9", "space_group": "C2/c", "property": "relaxed structure and formation energy", "method": {"name": "r²SCAN", "program": "dft", "known_error": "On oxides and halides in our tests, it missed measured formation enthalpies by 0.07 eV per atom and volumes by 1% on average. Its competing phases and elements may have used any of our builds. Put on one zero, their energies agreed within 0.13 meV per atom in nine of ten, but about one magnetic run in fifty ended in another state."}, "notes": ["A learned potential took the relaxation's first steps, and DFT finished it. No distortion of lower symmetry was looked for, except any that an order of spins or orbitals brings, so the crystal may be unstable against one.", "The values with spin–orbit coupling rest on a further run, with no atom moved. All the others leave it out.", "The hull is built from a list of measured and predicted phases of these elements, in the same method. Most of those were relaxed by a learned potential and then loosely by DFT, which in a few left the potential's cell as it was.", "In our tests the cohesive energies of 22 transition metals missed by 0.4 eV per atom on average, and a compound carries its elements' errors in proportion.", "A label such as V1 counts that element's sites, in the structure's order.", "The formation energy is relative to fcc Ir, bcc V and O₂ molecules.", "Our list of phases has no other structure of this formula, so none was compared."], "caution": "Some of these results are doubtful; see the notes after them.", "structure": {"cell": {"a": 14.072, "b": 6.981, "c": 10.053, "beta": 126}, "sites": [["Ir", "4c", 0.25, 0.25, 0], ["V", "4e", 0, 0.4746, 0.25], ["V", "8f", 0.1221, 0.1002, 0.1814], ["O", "4a", 0, 0, 0], ["O", "8f", 0.0732, 0.327, 0.1953], ["O", "8f", 0.1026, 0.3922, 0.9095], ["O", "8f", 0.1619, 0.0392, 0.8418], ["O", "8f", 0.2314, 0.1254, 0.1613]], "relaxed_in": "r²SCAN", "before_relaxation": {"source": "a calculated one from the Alexandria database", "space_group": "C2/c", "cell": {"a": 14.401, "b": 7.092, "c": 10.28, "beta": 126.2}, "sites": [["Ir", "4c", 0.25, 0.25, 0], ["V", "4e", 0, 0.474, 0.25], ["V", "8f", 0.1222, 0.0994, 0.181], ["O", "4a", 0, 0, 0], ["O", "8f", 0.0711, 0.325, 0.1933], ["O", "8f", 0.105, 0.3932, 0.9088], ["O", "8f", 0.1631, 0.042, 0.8418], ["O", "8f", 0.2291, 0.1279, 0.1566]]}}, "values": {"formation_energy_eV_per_atom": -2.162, "energy_above_hull_meV_per_atom": 4, "cohesive_energy_eV_per_atom": 5.76, "band_gap_eV": 0.75, "gap_is_direct": false, "least_direct_gap_eV": 0.83, "density_g_per_cm3": 4.07, "volume_Å3_per_atom": 15.37, "magnetic_order": "none", "formation_energy_with_spin_orbit_eV_per_atom": -2.169, "band_gap_with_spin_orbit_eV": 0.68, "least_direct_gap_with_spin_orbit_eV": 0.73, "dimensions_of_bonding": 3, "is_polar": false, "nearest_neighbours_Å": {"V–O": 1.67, "Ir–O": 1.97}, "neighbours": {"Ir": "6 O (2 at 1.97, 2 at 1.98 and 2 at 1.99 Å) [IrO₆ octahedron]", "V1 and V2": "4 O at 1.67 to 1.77 Å [VO₄ tetrahedron, angles 104 to 112°]", "O1": "2 V at 1.76 Å (180° apart)", "O2": "2 V at 1.76 and 1.77 Å (151° apart)", "O3, O4 and O5": "1 V at 1.67 Å and 1 Ir at 1.97 to 1.99 Å (V–O–Ir 136 to 155°)"}, "shortest_distances_of_other_pairs_Å": {"Ir–V": 3.39, "V–V": 3.41}, "lowest_mixture_of_other_formulas": [{"formula": "V2O5", "space_group": "P4/n", "share_of_atoms": 0.404, "formation_energy_eV_per_atom": -2.478, "structure_is_from": "our own calculations"}, {"formula": "V6O13", "space_group": "C2/m", "share_of_atoms": 0.365, "formation_energy_eV_per_atom": -2.591, "structure_is_from": "the Materials Project"}, {"formula": "IrO2", "space_group": "P4_2/mnm", "share_of_atoms": 0.231, "formation_energy_eV_per_atom": -0.949, "structure_is_from": "the Materials Project"}], "energy_above_that_mixture_meV_per_atom": 4}, "notes_on_the_results": {"notes": ["Through its 6 O, Ir shares corners with 6 V. Through its 4 O, each V shares corners with 2 Ir and 2 V (V–O–V 151 to 180°).", "The V₂O₅ in the mixture lies 12 meV per atom below a measured form, which is in space group Pmmn (COD 2020756).", "No lower state came from starting with parallel or opposed spins.", "The band gap is indirect, from the zone-boundary point k = (0.5, 0.5, −0.5) to Γ. The least direct gap lies at Γ. Here k is in the reciprocal axes of the conventional cell.", "In our tests on compounds of Rh, Ir, Pd, Pt or Au with oxygen or a halogen, so narrow a gap in r²SCAN was typically 45 to 65% narrower than HSE06's, which may itself be too wide."]}, "run_times": {"relaxation_and_ground_state": ["The learned potential PET-OMat, first guess at the structure, which DFT may not use (26 atoms): 9 s on 4 vCPUs (Intel Xeon).", "r²SCAN single point, 4 runs (26 atoms): from 9 s (24 k-points, spin-polarised) to 16 s (108 k-points) on 16 vCPUs (AMD EPYC), summing to 49 s.", "r²SCAN single point, 3 runs (26 atoms): from 12 s (36 k-points, light settings) to 63 s (128 k-points) on 4 vCPUs (Intel Xeon), summing to 1.7 min.", "r²SCAN relaxation (26 atoms, 48 k-points, 6 steps): 10 s on 16 vCPUs (AMD EPYC).", "r²SCAN single point with band energies (26 atoms, 60 k-points, bands at 107 k-points): 15 s on 16 vCPUs (AMD EPYC).", "r²SCAN single point with band energies (26 atoms, 60 k-points, bands at 21 k-points): 48 s on 4 vCPUs (Intel Xeon Platinum 8375C).", "r²SCAN+SOC single point with band energies (26 atoms, 36 k-points, bands at 12 k-points): 26 s on 16 vCPUs (AMD EPYC).", "Together these used 37 vCPU-minutes."]}}